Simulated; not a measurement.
{"formula": "Rb2Ag2SnCl6", "space_group": "C2/m", "property": "relaxed structure and formation energy", "method": {"name": "r²SCAN+rVV10", "program": "dft"}, "notes": ["A learned potential took the relaxation's first steps, and DFT finished it. No distortion of lower symmetry was looked for, except any that an order of spins or orbitals brings, so the crystal may be unstable against one.", "The values with spin–orbit coupling rest on a further run, with no atom moved. All the others leave it out.", "The hull is built from a list of measured and predicted phases of these elements, in the same method. Most of those were relaxed by a learned potential and then loosely by DFT, which in a few left the potential's cell as it was.", "In our tests the cohesive energies of 22 transition metals missed by 0.4 eV per atom on average, and a compound carries its elements' errors in proportion.", "A label such as Cl1 counts that element's sites, in the structure's order.", "The formation energy is relative to bcc Rb, fcc Ag, grey Sn and Cl₂ molecules.", "Our list of phases has no other structure of this formula, so none was compared.", "r²SCAN+rVV10 puts Cu's and Ag's filled d levels too high, so such a compound's gap is typically 1 to 2 eV too narrow, and can close."], "structure": {"cell": {"a": 13.979, "b": 7.356, "c": 7.239, "beta": 118.27}, "sites": [["Rb", "4i", 0.2417, 0, 0.6889], ["Ag", "4i", 0.4223, 0, 0.2887], ["Sn", "2a", 0, 0, 0], ["Cl", "4i", 0.2242, 0, 0.123], ["Cl", "8j", 0.0606, 0.257, 0.3221]], "relaxed_in": "r²SCAN+rVV10", "before_relaxation": {"source": "a calculated one from the Alexandria database", "space_group": "C2/m", "cell": {"a": 13.68, "b": 7.771, "c": 7.771, "beta": 118.99}, "sites": [["Rb", "4i", 0.2328, 0, 0.685], ["Ag", "4i", 0.4374, 0, 0.2827], ["Sn", "2a", 0, 0, 0], ["Cl", "4i", 0.2301, 0, 0.1082], ["Cl", "8j", 0.0615, 0.2468, 0.3085]]}}, "values": {"formation_energy_eV_per_atom": -1.36, "energy_above_hull_meV_per_atom": 141, "cohesive_energy_eV_per_atom": 3.12, "band_gap_eV": 2.5, "gap_is_direct": true, "least_direct_gap_eV": 2.5, "density_g_per_cm3": 3.64, "volume_Å3_per_atom": 29.8, "magnetic_order": "none", "formation_energy_with_spin_orbit_eV_per_atom": -1.355, "band_gap_with_spin_orbit_eV": 2.47, "least_direct_gap_with_spin_orbit_eV": 2.47, "dimensions_of_bonding": 3, "is_polar": false, "nearest_neighbours_Å": {"Ag–Cl": 2.44, "Sn–Cl": 2.8, "Rb–Cl": 3.26}, "neighbours": {"Rb": "8 Cl (5 at 3.26 to 3.32 and 3 at 3.87 to 3.99 Å) and 1 Ag at 3.85 Å [2 more Cl at 4.59 Å]", "Ag": "5 Cl (1 at 2.44, 2 at 2.56 and 2 at 3.25 Å) and 1 Ag at 2.79 Å", "Sn": "6 Cl (4 at 2.80 and 2 at 2.82 Å) [SnCl₆ octahedron, angles 83 to 97°]", "Cl1": "1 Ag at 2.44 Å, 1 Sn at 2.82 Å (Ag–Cl–Sn 170°) and 4 Rb (1 at 3.26, 2 at 3.87 and 1 at 3.99 Å)", "Cl2": "2 Ag at 2.56 and 3.25 Å, 1 Sn at 2.80 Å and 2 Rb at 3.27 and 3.32 Å"}, "lowest_mixture_of_other_formulas": [{"formula": "Rb2SnCl6", "space_group": "Fm-3m", "share_of_atoms": 0.818, "formation_energy_eV_per_atom": -1.834, "structure_is_from": "the Materials Project"}, {"formula": "Ag", "share_of_atoms": 0.182}], "energy_above_that_mixture_meV_per_atom": 141}, "notes_on_the_results": {"notes": ["Through its 5 Cl, Ag shares a face with 1 Ag, and corners with 5 Sn. Through its 6 Cl, Sn shares corners with 10 Ag. That count leaves out Rb.", "No moments survive from a start with parallel spins.", "The band gap is direct, at the zone-boundary point k = (0, 0, 0.5). Here k is in the reciprocal axes of the conventional cell."], "on_the_method": {"known_error": "On compounds with a large volume per atom in our tests, it missed measured formation enthalpies by 0.06 eV per atom and volumes by 1.7% on average. Its competing phases and elements may have used any of our builds. Put on one zero, their energies agreed within 0.13 meV per atom in nine of ten, but about one magnetic run in fifty ended in another state."}}, "run_times": {"relaxation_and_ground_state": ["The learned potential PET-MAD, first guess at the structure, which DFT may not use (11 atoms): 14 s on 4 vCPUs (AMD EPYC).", "r²SCAN+rVV10 single point, 2 runs (11 atoms): 3 s (24 k-points) and 7 s (3×3×3 k-mesh, spin-polarised) on 4 vCPUs (AMD EPYC).", "r²SCAN+rVV10 single point (11 atoms, 120 k-points): 12 s on 16 vCPUs (Intel Xeon).", "r²SCAN+rVV10 relaxation (11 atoms, 3×3×3 k-mesh, 6 steps): 7 s on 16 vCPUs (Intel Xeon).", "r²SCAN+rVV10 single point with band energies, 2 runs (11 atoms, 30 k-points): 7 s (bands at 32 k-points) and 10 s (bands at 76 k-points) on 16 vCPUs (Intel Xeon).", "r²SCAN+rVV10 single point with band energies (11 atoms, 30 k-points, bands at 15 k-points): 7 s on 4 vCPUs (AMD EPYC).", "r²SCAN+rVV10+SOC single point with band energies (11 atoms, 24 k-points, bands at 10 k-points): 10 s on 16 vCPUs (Intel Xeon).", "Together these used 14 vCPU-minutes."]}}